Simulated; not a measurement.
{"formula": "KPbCrF6", "space_group": "P-31c", "property": "refractive index and optical absorption", "method": {"name": "r²SCAN+U by independent particles, moved to HSE06's gap, without excitons, local fields, phonons or spin–orbit coupling", "program": "dft", "known_error": "We have no test on magnets, and in our tests on 54 other crystals with direct gaps over 1.2 eV, it missed the refractive index measured below the gap by 3% on average."}, "notes": ["In a magnet one shift for all transitions is crude, and those within an ion's own shell, which colour many such crystals, are missing. If p, d or f levels of Pb form a band edge, spin–orbit coupling mixes them, which can brighten a weak or forbidden transition, though not one that parity forbids, and can shrink the spread between polarisations.", "Spin–orbit coupling, which is left out, narrows the band gap by an estimated 0.31 eV, and may move the onsets by as much.", "The onsets share the error of HSE06's gap. In our tests on 44 magnetic insulators of 3d metals, HSE06 missed the measured gap, mostly an edge of absorption, by 0.7 eV on average, and was usually too wide.", "The remaining notes are on the crystal's structure and ground state.", "In our tests on five chlorides and bromides, the gap in r²SCAN with a U was up to 1.5 eV too narrow. We have tested no fluoride, whose gap may be several eV too narrow.", "With spin–orbit coupling a gap in r²SCAN+U is usually too narrow, so it needn't be nearer the real one than the gap without.", "r²SCAN+U can choose the wrong magnetic order, or give one to a crystal that really has none."], "caution": "The crystal's structure or ground state is in some doubt; see the notes after the results.", "values": {"refractive_index_at_long_wavelengths": 1.59, "electronic_permittivity": 2.51, "refractive_index_at_589_nm": 1.6, "refractive_index_at_589_nm_by_polarisation": {"across c": 1.61, "along c": 1.59}, "birefringence_at_long_wavelengths": 0.021, "birefringence_at_589_nm": 0.021, "abbe_number": 47, "onset_of_direct_absorption_at_1_per_μm_eV": 5.31, "onset_above_band_gap_eV": 0.23, "onset_of_direct_absorption_at_10_per_μm_eV": 6.8, "direct_absorption_at_589_nm_per_μm": 0, "efficiency_of_an_ideal_solar_cell_0.5_μm_thick_by_direct_absorption_percent": 0.0}, "structure": {"cell": {"a": 6.012, "c": 9.196}, "sites": [["K", "2c", "1/3", "2/3", 0.25], ["Pb", "2b", 0, 0, 0], ["Cr", "2d", "2/3", "1/3", 0.25], ["F", "12i", 0.0804, 0.3942, 0.6311]], "relaxed_in": "r²SCAN+U (U = 1 eV on Cr)", "starting_structure": "a calculated one from the Alexandria database"}, "ground_state": {"method": "r²SCAN+U", "program": "dft", "energy_above_hull_meV_per_atom": 57, "magnetic_order": "ferromagnetic", "kind_of_order_is_decided_in_this_method": false}, "notes_on_the_results": {"notes": ["Every transition is moved up by 1.54 eV, which makes the least direct gap 5.21 eV, as in HSE06. The band gap in HSE06 is 5.08 eV, and without a phonon or the flip of a spin nothing is absorbed between the two.", "The transition across r²SCAN+U's least direct gap, at M, is forbidden or nearly so: its Kane energy 2|p|²/m is under 0.01 eV. The first transition at that point whose mean Kane energy is 1 eV or more lies 1.73 eV higher.", "Some polarisation reaches 1 per μm at 5.29 eV, and at 5.39 eV all of them do, a spread of 0.10 eV. By axis, it is first reached at 5.29 eV across c and 5.39 eV along c.", "Up to 12 eV, the mean ε₂, smoothed by 0.1 eV, has peaks of 0.22 at 5.6 eV, 2.1 at 7.1 eV, 2.8 at 8.5 eV and 4.6 at 9.5 eV.", "The remaining notes are on the crystal's structure and ground state.", "The magnetic order is undecided, since the lowest states are too close to rank with confidence.", "The gap depends on the order: in r²SCAN+U and on the same k-points, another state, with opposed spins and no net moment, has a gap that is 0.31 eV wider."]}, "run_times": {"this_property": ["HSE06 single point with band energies (18 atoms, 18 k-points, bands at 3 k-points, spin-polarised): 47 s on 16 vCPUs (Intel Xeon).", "r²SCAN+U single point with independent-particle optics (18 atoms, 144 k-points, 152 bands, k·p interpolation between the k-points, spin-polarised): 55 s on 16 vCPUs (Intel Xeon).", "r²SCAN+U single point with independent-particle optics (18 atoms, 144 k-points, 1 k-point for the optics, 44 empty bands, spin-polarised): 25 s on 16 vCPUs (Intel Xeon).", "Together these used 34 vCPU-minutes."]}}